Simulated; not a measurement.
{"formula": "Ba3Ir4Ga4", "space_group": "I-43m", "property": "electric field gradients and quadrupole couplings", "method": {"name": "r²SCAN", "program": "dft", "known_error": "These runs use's own PAW data, which differ from the ground state's."}, "notes": ["The gradients are for atoms at rest. Vzz is the tensor's principal value of largest size. A coupling is the size of eQVzz/h, for the isotope's tabulated quadrupole moment Q (Stone, IAEA, INDC(NDS)-0833, 2021).", "Spin–orbit coupling is left out, which can move the gradients at and beside Ir. In our tests it moved some heavy elements' by next to nothing, and Bi's in Bi₂Se₃ by over half."], "caution": "Some of these results are doubtful; see the notes after them.", "values": {"sites": {"Ba": {"Vzz_1e21_V_per_m2": -17.1, "asymmetry": 0.0, "isotope": "137Ba", "quadrupole_coupling_size_MHz": 97.8, "highest_NQR_line_MHz": 48.9}, "Ir": {"Vzz_1e21_V_per_m2": -16.5, "asymmetry": 0.0, "Vzz_axis": "along ⟨111⟩ (towards a neighbouring Ga)", "isotope": "191Ir", "quadrupole_coupling_size_MHz": 327, "highest_NQR_line_MHz": 163}, "Ga": {"Vzz_1e21_V_per_m2": -11.5, "asymmetry": 0.0, "isotope": "69Ga", "quadrupole_coupling_size_MHz": 47.5, "highest_NQR_line_MHz": 23.8}}}, "structure": {"cell": {"a": 7.893}, "sites": [["Ba", "6b", 0, 0.5, 0.5], ["Ir", "8c", 0.1268, 0.1268, 0.1268], ["Ga", "8c", 0.3086, 0.3086, 0.3086]], "relaxed_in": "r²SCAN", "starting_structure": "a calculated one, made by putting other elements into a structure from the Materials Project or the Crystallography Open Database and relaxing it with the learned potential PET-OMat"}, "ground_state": {"method": "r²SCAN", "program": "dft", "energy_above_hull_meV_per_atom": 54, "magnetic_order": "none"}, "notes_on_the_results": {"notes": ["Among the atoms of Ir, Vzz lies along 4 different directions.", "By Löwdin's projections in the DFT code, Ir's d orbitals hold 8.10 electrons, and dxy + dx²−y² − (dxz + dyz)/2 − dz² is +0.11, with z along the axis of Vzz. These counts move charge from anions to cations, so they compare only between sites with like neighbours, and to about 0.03 electron. A positive imbalance makes Vzz more positive, but uneven p orbitals, which aren't counted, often outweigh it.", "The gradient at Ir is less sure than the known error says.", "At Ba and Ga, a coarser mesh of k-points may change the gradient by up to a quarter, or by 0.04 × 10²¹ V/m² where it is small.", "The remaining notes are on the crystal's structure and ground state.", "Spin–orbit coupling takes the ground state's density of states at the Fermi level from 0.82 to 0.60 per eV per atom. So large a change may come from a sharp peak, and is then unreliable."]}, "run_times": {"this_property": ["r²SCAN single point with electric field gradients (11 atoms, 10×10×10 k-mesh): 63 s on 4 vCPUs (Intel Xeon).", "r²SCAN single point with electric field gradients on a coarser k-mesh as a check (11 atoms, 8×8×8 k-mesh): 33 s on 4 vCPUs (Intel Xeon).", "r²SCAN single point (11 atoms, 8×8×8 k-mesh): 36 s on 4 vCPUs (AMD EPYC).", "Together these used 8.8 vCPU-minutes."]}}